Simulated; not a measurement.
{"formula": "PbCl2", "space_group": "Pnma", "property": "electric field gradients and quadrupole couplings", "method": {"name": "r²SCAN+rVV10", "program": "dft", "known_error": "In our tests on 74 crystals, 83 quadrupole couplings of various elements lay typically 10% from the measured ones, and within 25% four times in five, though small ones can be far off."}, "notes": ["The gradients are for atoms at rest. Vzz is the tensor's principal value of largest size. A coupling is the size of eQVzz/h, for the isotope's tabulated quadrupole moment Q (Stone, IAEA, INDC(NDS)-0833, 2021). A site's number counts its element's sites in the structure's order.", "Spin–orbit coupling is left out, which can move the gradients at and beside Pb. In our tests it moved some heavy elements' by next to nothing, and Bi's in Bi₂Se₃ by over half.", "We haven't compared a gradient at Pb with measurement, so the known error doesn't cover it.", "The remaining notes are on the crystal's structure and ground state.", "Without spin–orbit coupling, the gap in r²SCAN+rVV10 of a halide of Tl or Pb is typically about 10% too narrow.", "With spin–orbit coupling a gap in r²SCAN+rVV10 is usually too narrow, so it needn't be nearer the real one than the gap without."], "caution": "The crystal's structure or ground state is in some doubt; see the notes after the results.", "structure": {"cell": {"a": 7.715, "b": 4.138, "c": 9.826}, "sites": [["Pb", "4c", 0.1866, 0.25, 0.1578], ["Cl", "4c", 0.001, 0.25, 0.6883], ["Cl", "4c", 0.3331, 0.25, 0.4469]], "relaxed_in": "r²SCAN+rVV10", "starting_structure": "a calculated one from the Materials Project"}, "values": {"sites": {"Pb": {"Vzz_1e21_V_per_m2": 4.7, "asymmetry": 0.09}, "Cl1": {"Vzz_1e21_V_per_m2": -8.03, "asymmetry": 0.04, "Vzz_axis": "at 80° to its shortest bond (to Pb)", "isotope": "35Cl", "quadrupole_coupling_size_MHz": 15.9, "highest_NQR_line_MHz": 7.94}, "Cl2": {"Vzz_1e21_V_per_m2": 3.92, "asymmetry": 0.18, "Vzz_axis": "at 54° to its shortest bond (to Pb)", "isotope": "35Cl", "quadrupole_coupling_size_MHz": 7.74, "highest_NQR_line_MHz": 3.89}}}, "ground_state": {"method": "r²SCAN+rVV10", "program": "dft", "energy_above_hull_meV_per_atom": 16, "magnetic_order": "none"}, "notes_on_the_results": {"notes": ["By Löwdin's projections, Cl1's p orbital along the axis of Vzz holds 1.93 electrons, and the two across it 1.78 each on average; Cl2's p orbital along the axis of Vzz holds 1.77 electrons, and the two across it 1.84 each on average. These counts move charge from anions to cations, so they compare only between sites with like neighbours, and to about 0.03 electron. In our tests an imbalance of under 0.2 electron followed the gradient poorly.", "The remaining notes are on the crystal's structure and ground state.", "The crystal's relaxation began in space group P2_1/c with 24 atoms in the primitive cell, and ended within 0.03 Å of the higher symmetry of space group Pnma.", "The crystal lies 16 meV per atom above another structure of this formula, a measured one (COD 9009195) in space group Pnma too but with its atoms arranged differently."]}, "run_times": {"this_property": ["r²SCAN+rVV10 single point with electric field gradients (12 atoms, 120 k-points): 20 s on 4 vCPUs (AMD EPYC).", "r²SCAN+rVV10 single point (12 atoms, 120 k-points): 23 s on 4 vCPUs (AMD EPYC).", "Together these used 2.9 vCPU-minutes."]}}